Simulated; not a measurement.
{"subject": "Diffusion of Ni in place of Ti, with one Ti vacancy, along the (113) twin boundary of TiSi2 (C54)", "series": ["Vacancies, alone or with a guest, diffusing along the (113) twin boundary of TiSi2 (C54), in which the moving element changes", "Diffusion of Ni in place of Ti, with one Ti vacancy, along grain boundaries of TiSi2 (C54), in which the boundary changes"], "method": "Plane-wave PAW r²SCAN, at a cutoff of 480 eV, with no spin–orbit coupling, zero-point energy, tunnelling or entropy. The periodic cell has 144 sites and one defect, 8.3 Å from its images. Its size is fixed, as are the atoms at its second boundary, 14.3 Å away. The perfect crystal's cell has 96 sites, and meshes that are about as dense. The perfect crystal's lowest form was also relaxed in r²SCAN in a cell of 384 sites. That changes its lowest energy by -0.10 eV in r²SCAN, and the segregation energies count from there. PBEsol and RPBE take r²SCAN's change. The perfect crystal's barriers are still the smaller cell's. A learned potential proposed the defect's forms and the hops between them, some of several atoms at once, within about 4.5 Å of the boundary. An optimiser of ours then relaxed on r²SCAN's forces the forms that might be lowest, and the forms and saddles of the lowest routes, aiming at 0.03 eV/Å, on 5 k-points and with a Gaussian smearing of 0.25 eV. It passed by those of the host's hops that the potential, corrected by the case's DFT results, put about 0.3 eV or more under their route's top. For some lesser hop it found only a path that stays under the route's top, and no saddle. Hops in which atoms pass from site to site in a ring round the cell, or that take an antisite about half its width from the rest of the defect, were left out. Each relaxed hop was traced from end to end, in steps that move no atom by more than about 1 Å, so a short one may have no points but its ends and its top. No frequencies were calculated. Each energy is a single point on 28 k-points, with a search for lower electronic states, extrapolated from a smearing of 0.15 eV. There the program solves a few k-points and interpolates to the rest, and the search's trials take a coarser mesh. The other methods are such single points on r²SCAN's deciding structures, on 28 k-points, scaled to their own volume of TiSi2: PBEsol (360 eV, lengths × 0.996) and RPBE (360 eV, lengths × 1.0114). Lengths, charges and moments are r²SCAN's. A route is a chain of hops that carries Ni on without end, at least partly along the named direction, and its migration barrier is its highest point over that defect's lowest form. A guest and its vacancy or extra atom travel together, within about half the cell's width, so routes on which they part are left out. The perfect crystal's search was also given the hops of a route that a separate search of ours had found. Of the host's atoms only Ti was sent from site to site, so forms and routes with antisites weren't sought, though any that turned up count. They could raise or lower the barrier. Each migration barrier counts from the lowest state in its own cell, so where the boundary binds the mover it can have a higher one than the crystal and still carry more.", "known_errors": "In random cases without a gap, a second search, twice as hard and on another potential, changed the easiest direction's value by 0.03 eV on average (2% of the mean value), and by over 0.1 eV in 4 of 32, and the other direction's by 0.02 eV on average (1% of the mean value), and by over 0.1 eV in 3 of 32. In tests, mostly of metals' grain boundaries, a new search in a cell of about twice the area changed the easiest direction's value by 0.15 eV on average (8% of the mean value), and by over 0.1 eV in 7 of 12, and the other direction's by 0.13 eV on average (6% of the mean value), and by over 0.1 eV in 3 of 11. One ordered boundary or interface at 0 K isn't a real one, which is more disordered and has many routes. ", "lab_check": "Too few measurements could be compared to pass or fail our migration barriers in conducting compounds. The mean error of r²SCAN was 1.56 eV for 3 loosely measured activation energies of guests in films of TiN (205% of their size, with all of ours too high). Such measurements disagree widely, and a film may have open gaps between its grains.", "clean_boundary": {"method": "r²SCAN", "crystal": "C54", "disorientation_deg": 68.98, "energy_J_m2": 1.369, "excess_volume_A": 0.21, "roomiest_hole_radius_A": 2.13, "roomiest_hole_radius_in_the_bulk_A": 1.74, "repeat_in_coincidence_cells": 1, "found_by": "A search of 7,218 trials on interatomic potentials, ranked by the learned PET-MAD, varied the grains' slide, the boundary's number of atoms and its repeat, at the crystal's composition. r²SCAN relaxed the lowest candidates, and this is the lowest of those that ended soundly, or the simplest that ties with it. Another form lies within 3% of its energy."}, "doubts": ["At the boundary a lone Ti vacancy's lowest route passes through antisites in r²SCAN. Those weren't sought systematically beside the guest, so the guest's barrier may be too high, and its values don't compare with that vacancy's.", "Some of these results are doubtful; see the notes after them."], "in_the_perfect_crystal": [{"defect": "Ni in place of Ti, with one Ti vacancy", "searched": {"PET-MAD": {"starts": 30, "forms": 23, "paths": 107}, "r²SCAN": {"forms": 6, "paths": 7, "further_tops_looked_at": 5}}, "forms": [{"form": "A", "Ni": {"neighbours_A": {"Si": [2.43, 2.5, 2.52, 2.52, 2.67, 2.74, 2.79, 2.81, 2.83, 2.93]}, "next_atom_beyond_those_A": 3.16, "Voronoi_volume_A3": 14.1, "from_the_nearest_Ti_site_A": 0.06, "Bader_charge_e": -0.19, "moment_muB": 0.0}, "emptiest_Ti_site_before_it_was_emptied": {"neighbours_A": {"Si": [2.55, 2.55, 2.55, 2.55, 2.74, 2.74, 2.74, 2.74, 2.78, 2.78], "Ti": [3.19, 3.19, 3.19, 3.19]}, "next_atom_beyond_those_A": 4.18, "Voronoi_volume_A3": 14.0}, "nearest_atom_to_that_site_now_A": 2.38, "Ni_to_that_A": 3.16, "over_the_lowest_form_eV": {"r²SCAN": 0.0}}, {"form": "B", "Ni": {"neighbours_A": {"Si": [2.49, 2.5, 2.5, 2.56, 2.72, 2.75, 2.78, 2.82, 2.87, 2.93]}, "next_atom_beyond_those_A": 3.17, "Voronoi_volume_A3": 14.2, "from_the_nearest_Ti_site_A": 0.06, "Bader_charge_e": -0.16, "moment_muB": 0.0}, "emptiest_Ti_site_before_it_was_emptied": {"neighbours_A": {"Si": [2.55, 2.55, 2.55, 2.55, 2.74, 2.74, 2.74, 2.74, 2.78, 2.78], "Ti": [3.19, 3.19, 3.19, 3.19]}, "next_atom_beyond_those_A": 4.18, "Voronoi_volume_A3": 14.0}, "nearest_atom_to_that_site_now_A": 2.41, "Ni_to_that_A": 4.86, "over_the_lowest_form_eV": {"r²SCAN": 0.27}}, {"form": "C", "Ni": {"neighbours_A": {"Si": [2.42, 2.43, 2.48, 2.56, 2.57, 2.7, 2.71, 2.87, 3.01]}, "next_atom_beyond_those_A": 3.06, "Voronoi_volume_A3": 14.0, "from_the_nearest_Ti_site_A": 0.22, "Bader_charge_e": -0.21, "moment_muB": 0.0}, "emptiest_Ti_site_before_it_was_emptied": {"neighbours_A": {"Si": [2.55, 2.55, 2.55, 2.55, 2.74, 2.74, 2.74, 2.74, 2.78, 2.78], "Ti": [3.19, 3.19, 3.19, 3.19]}, "next_atom_beyond_those_A": 4.18, "Voronoi_volume_A3": 14.0}, "nearest_atom_to_that_site_now_A": 2.28, "Ni_to_that_A": 4.86, "over_the_lowest_form_eV": {"r²SCAN": 0.33}}, {"form": "D", "Ni": {"neighbours_A": {"Si": [2.09, 2.09, 2.13, 2.16]}, "next_atom_beyond_those_A": 2.54, "Voronoi_volume_A3": 11.8, "from_the_nearest_Ti_site_A": 2.49, "Bader_charge_e": -1.62, "moment_muB": 0.0}, "emptiest_Ti_site_before_it_was_emptied": {"neighbours_A": {"Si": [2.55, 2.55, 2.55, 2.55, 2.74, 2.74, 2.74, 2.74, 2.78, 2.78], "Ti": [3.19, 3.19, 3.19, 3.19]}, "next_atom_beyond_those_A": 4.18, "Voronoi_volume_A3": 14.0}, "nearest_atom_to_that_site_now_A": 2.37, "Ni_to_that_A": 2.95, "over_the_lowest_form_eV": {"r²SCAN": 2.18}}], "main_hops": [{"hop": 1, "between_forms": ["C", "B"], "atoms_that_move_A": [["Ti", 3.25]], "Ti_at_the_top": {"neighbours_A": {"Si": [2.41, 2.42, 2.59, 2.62, 2.66, 2.78, 2.87]}, "next_atom_beyond_those_A": 3.66, "Voronoi_volume_A3": 17.9, "Bader_charge_e": 1.24, "moment_muB": 0.0}, "top_over_its_two_ends_eV": {"r²SCAN": [3.18, 3.25]}, "top_over_the_lowest_form_eV": {"r²SCAN": 3.52}}, {"hop": 2, "between_forms": ["D", "B"], "atoms_that_move_A": [["Ni", 2.94]], "Ni_at_the_top": {"neighbours_A": {"Si": [2.15, 2.34, 2.38, 2.39, 2.49], "Ti": [2.42]}, "next_atom_beyond_those_A": 3.09, "Voronoi_volume_A3": 14.7, "Bader_charge_e": -0.56, "moment_muB": 0.0}, "top_over_its_two_ends_eV": {"r²SCAN": [1.34, 3.26]}, "top_over_the_lowest_form_eV": {"r²SCAN": 3.52}}], "lowest_route_in_any_direction": {"hops_in_a_repeat": 12, "repeat_A": 4.88, "highest_hop": 2, "migration_barrier_eV": {"r²SCAN": 3.52, "PBEsol": 4.01, "RPBE": 3.5}}}], "at_the_boundary": [{"defect": "Ni in place of Ti, with one Ti vacancy", "searched": {"PET-MAD": {"starts": 126, "forms": 240, "paths": 919}, "r²SCAN": {"forms": 77, "paths": 32, "further_tops_looked_at": 34}}, "forms": [{"form": "A", "Ni": {"height_A": 1.51, "neighbours_A": {"Si": [2.3, 2.33, 2.33, 2.39, 2.44, 2.47, 2.66]}, "next_atom_beyond_those_A": 3.03, "Voronoi_volume_A3": 12.9, "from_the_nearest_Ti_site_A": 0.41, "Bader_charge_e": -0.61, "moment_muB": 0.0}, "emptiest_Ti_site_before_it_was_emptied": {"height_A": 1.2, "neighbours_A": {"Si": [2.51, 2.51, 2.54, 2.63, 2.64, 2.65, 2.68, 2.86]}, "next_atom_beyond_those_A": 3.15, "Voronoi_volume_A3": 15.1}, "nearest_atom_to_that_site_now_A": 1.6, "Ni_to_that_A": 4.77, "host_atoms_well_off_their_sites": 1, "over_the_lowest_form_eV": {"r²SCAN": 0.0}}, {"form": "B", "Ni": {"height_A": 1.48, "neighbours_A": {"Si": [2.31, 2.34, 2.38, 2.49, 2.5, 2.54, 2.67, 2.69]}, "next_atom_beyond_those_A": 3.01, "Voronoi_volume_A3": 12.9, "from_the_nearest_Ti_site_A": 0.31, "Bader_charge_e": -0.48, "moment_muB": 0.0}, "emptiest_Ti_site_before_it_was_emptied": {"height_A": 1.2, "neighbours_A": {"Si": [2.51, 2.51, 2.54, 2.63, 2.64, 2.65, 2.68, 2.86]}, "next_atom_beyond_those_A": 3.15, "Voronoi_volume_A3": 15.1}, "nearest_atom_to_that_site_now_A": 1.51, "Ni_to_that_A": 4.7, "host_atoms_well_off_their_sites": 2, "over_the_lowest_form_eV": {"r²SCAN": 0.07}}, {"form": "C", "Ni": {"height_A": 1.43, "neighbours_A": {"Si": [2.31, 2.33, 2.35, 2.36, 2.43, 2.49, 2.66]}, "next_atom_beyond_those_A": 3.0, "Voronoi_volume_A3": 12.9, "from_the_nearest_Ti_site_A": 0.45, "Bader_charge_e": -0.62, "moment_muB": 0.0}, "emptiest_Ti_site_before_it_was_emptied": {"height_A": 1.2, "neighbours_A": {"Si": [2.51, 2.51, 2.54, 2.63, 2.64, 2.65, 2.68, 2.86]}, "next_atom_beyond_those_A": 3.15, "Voronoi_volume_A3": 15.1}, "nearest_atom_to_that_site_now_A": 1.46, "Ni_to_that_A": 4.69, "host_atoms_well_off_their_sites": 2, "over_the_lowest_form_eV": {"r²SCAN": 0.08}}, {"form": "D", "Ni": {"height_A": 1.52, "neighbours_A": {"Si": [2.29, 2.32, 2.43, 2.45, 2.46, 2.54, 2.62, 2.66]}, "next_atom_beyond_those_A": 3.03, "Voronoi_volume_A3": 12.8, "from_the_nearest_Ti_site_A": 0.36, "Bader_charge_e": -0.55, "moment_muB": 0.0}, "emptiest_Ti_site_before_it_was_emptied": {"height_A": 0.5, "neighbours_A": {"Si": [2.56, 2.58, 2.63, 2.65, 2.66, 2.7, 2.73, 2.8, 2.91, 2.96]}, "next_atom_beyond_those_A": 3.24, "Voronoi_volume_A3": 15.3}, "nearest_atom_to_that_site_now_A": 2.31, "Ni_to_that_A": 3.3, "over_the_lowest_form_eV": {"r²SCAN": 0.7}}, {"form": "E", "Ni": {"height_A": 1.51, "neighbours_A": {"Si": [2.3, 2.36, 2.43, 2.45, 2.55, 2.59, 2.6, 2.63]}, "next_atom_beyond_those_A": 3.06, "Voronoi_volume_A3": 13.1, "from_the_nearest_Ti_site_A": 0.34, "Bader_charge_e": -0.47, "moment_muB": 0.0}, "emptiest_Ti_site_before_it_was_emptied": {"height_A": 1.33, "neighbours_A": {"Si": [2.52, 2.55, 2.55, 2.57, 2.62, 2.8, 2.82, 2.86], "Ti": [3.13]}, "next_atom_beyond_those_A": 3.24, "Voronoi_volume_A3": 15.9}, "nearest_atom_to_that_site_now_A": 2.4, "Ni_to_that_A": 4.85, "over_the_lowest_form_eV": {"r²SCAN": 0.84}}, {"form": "F", "Ni": {"height_A": 0.49, "neighbours_A": {"Si": [2.16, 2.18, 2.22, 2.22, 2.36, 2.51]}, "next_atom_beyond_those_A": 2.85, "Voronoi_volume_A3": 12.9, "from_the_nearest_Ti_site_A": 2.36, "Bader_charge_e": -1.02, "moment_muB": -0.0}, "emptiest_Ti_site_before_it_was_emptied": {"height_A": 0.5, "neighbours_A": {"Si": [2.56, 2.58, 2.63, 2.65, 2.66, 2.7, 2.73, 2.8, 2.91, 2.96]}, "next_atom_beyond_those_A": 3.24, "Voronoi_volume_A3": 15.3}, "nearest_atom_to_that_site_now_A": 2.39, "Ni_to_that_A": 2.7, "host_atoms_well_off_their_sites": 2, "over_the_lowest_form_eV": {"r²SCAN": 1.27}}, {"form": "G", "Ni": {"height_A": 0.68, "neighbours_A": {"Si": [2.13, 2.19, 2.25, 2.49], "Ti": [2.53]}, "next_atom_beyond_those_A": 2.82, "Voronoi_volume_A3": 13.6, "from_the_nearest_Ti_site_A": 1.89, "Bader_charge_e": -0.82, "moment_muB": 0.0}, "emptiest_Ti_site_before_it_was_emptied": {"height_A": 1.2, "neighbours_A": {"Si": [2.51, 2.51, 2.54, 2.63, 2.64, 2.65, 2.68, 2.86]}, "next_atom_beyond_those_A": 3.15, "Voronoi_volume_A3": 15.1}, "nearest_atom_to_that_site_now_A": 1.42, "Ni_to_that_A": 3.03, "host_atoms_well_off_their_sites": 2, "over_the_lowest_form_eV": {"r²SCAN": 1.93}}, {"form": "H", "Ni": {"height_A": 0.97, "neighbours_A": {"Si": [2.28, 2.33, 2.45, 2.46, 2.49, 2.69], "Ti": [2.88]}, "next_atom_beyond_those_A": 2.99, "Voronoi_volume_A3": 14.7, "from_the_nearest_Ti_site_A": 0.56, "Bader_charge_e": -0.43, "moment_muB": 0.0}, "emptiest_Ti_site_before_it_was_emptied": {"height_A": 1.33, "neighbours_A": {"Si": [2.52, 2.55, 2.55, 2.57, 2.62, 2.8, 2.82, 2.86], "Ti": [3.13]}, "next_atom_beyond_those_A": 3.24, "Voronoi_volume_A3": 15.9}, "nearest_atom_to_that_site_now_A": 2.21, "Ni_to_that_A": 3.65, "over_the_lowest_form_eV": {"r²SCAN": 2.04}}, {"form": "I", "Ni": {"height_A": 0.91, "neighbours_A": {"Si": [2.3, 2.41, 2.41, 2.49, 2.54, 2.66, 2.69, 2.93], "Ti": [2.92]}, "next_atom_beyond_those_A": 3.13, "Voronoi_volume_A3": 13.8, "from_the_nearest_Ti_site_A": 0.43, "Bader_charge_e": -0.44, "moment_muB": 0.0}, "emptiest_Ti_site_before_it_was_emptied": {"height_A": 1.33, "neighbours_A": {"Si": [2.52, 2.55, 2.55, 2.57, 2.62, 2.8, 2.82, 2.86], "Ti": [3.13]}, "next_atom_beyond_those_A": 3.24, "Voronoi_volume_A3": 15.9}, "nearest_atom_to_that_site_now_A": 1.52, "Ni_to_that_A": 3.57, "host_atoms_well_off_their_sites": 1, "over_the_lowest_form_eV": {"r²SCAN": 2.39}}, {"form": "J", "Ni": {"height_A": 0.99, "neighbours_A": {"Si": [2.27, 2.32, 2.47, 2.47, 2.5, 2.67], "Ti": [2.71]}, "next_atom_beyond_those_A": 2.87, "Voronoi_volume_A3": 13.9, "from_the_nearest_Ti_site_A": 0.55, "moment_muB": 0.0}, "emptiest_Ti_site_before_it_was_emptied": {"height_A": 1.33, "neighbours_A": {"Si": [2.52, 2.55, 2.55, 2.57, 2.62, 2.8, 2.82, 2.86], "Ti": [3.13]}, "next_atom_beyond_those_A": 3.24, "Voronoi_volume_A3": 15.9}, "nearest_atom_to_that_site_now_A": 2.02, "Ni_to_that_A": 3.35, "host_atoms_well_off_their_sites": 3, "over_the_lowest_form_eV": {"r²SCAN": 3.41}}], "main_hops": [{"hop": 1, "between_forms": ["G", "A"], "atoms_that_move_A": [["Ni", 3.14], ["Si", 0.91]], "Ni_at_the_top": {"height_A": 0.72, "neighbours_A": {"Si": [2.15, 2.23, 2.32, 2.42, 2.56], "Ti": [2.59]}, "next_atom_beyond_those_A": 2.9, "Voronoi_volume_A3": 13.3, "Bader_charge_e": -0.69, "moment_muB": 0.0}, "top_over_its_two_ends_eV": {"r²SCAN": [0.08, 2.01]}, "top_over_the_lowest_form_eV": {"r²SCAN": 2.01}}, {"hop": 2, "between_forms": ["one that isn't listed", "one that isn't listed"], "atoms_that_move_A": [["Ti", 3.21], ["Si", 0.94]], "Ti_at_the_top": {"height_A": 0.91, "neighbours_A": {"Si": [2.45, 2.49, 2.61, 2.63, 2.79, 2.97]}, "next_atom_beyond_those_A": 3.12, "Voronoi_volume_A3": 18.6, "Bader_charge_e": 1.32, "moment_muB": 0.0}, "top_over_the_lowest_form_eV": {"r²SCAN": 2.94}}, {"hop": 3, "between_forms": ["D", "E"], "atoms_that_move_A": [["Ti", 3.22]], "Ti_at_the_top": {"height_A": 0.37, "neighbours_A": {"Si": [2.39, 2.44, 2.44, 2.6, 2.76]}, "next_atom_beyond_those_A": 3.07, "Voronoi_volume_A3": 19.6, "Bader_charge_e": 1.19, "moment_muB": 0.0}, "top_over_its_two_ends_eV": {"r²SCAN": [2.26, 2.12]}, "top_over_the_lowest_form_eV": {"r²SCAN": 2.96}}, {"hop": 4, "between_forms": ["F", "H"], "atoms_that_move_A": [["Ti", 3.28], ["Ni", 2.87], ["Si", 1.46]], "Ni_at_the_top": {"height_A": 0.96, "neighbours_A": {"Si": [2.31, 2.36, 2.41, 2.52, 2.57, 2.72], "Ti": [2.87]}, "next_atom_beyond_those_A": 3.05, "Voronoi_volume_A3": 15.2, "Bader_charge_e": -0.31, "moment_muB": 0.01}, "top_over_its_two_ends_eV": {"r²SCAN": [2.33, 1.55]}, "top_over_the_lowest_form_eV": {"r²SCAN": 3.6}}, {"hop": 5, "between_forms": ["J", "I"], "atoms_that_move_A": [["Ti", 2.78], ["Si", 2.62], ["Si", 1.29], ["Si", 1.0], ["Si", 0.89], ["Si", 0.88], ["Si", 0.84]], "Ti_at_the_top": {"height_A": 1.52, "neighbours_A": {"Si": [2.37, 2.46, 2.51, 2.62, 2.68, 2.93, 2.98, 3.01]}, "next_atom_beyond_those_A": 3.03, "Voronoi_volume_A3": 16.4, "Bader_charge_e": 1.21, "moment_muB": -0.0}, "top_over_its_two_ends_eV": {"r²SCAN": [0.74, 1.76]}, "top_over_the_lowest_form_eV": {"r²SCAN": 4.15}}], "lowest_route_along_[1-10]": {"hops_in_a_repeat": 14, "repeat_A": {"[1-10]": 4.76, "normal to [1-10]": 0.0}, "highest_hop": 3, "migration_barrier_eV": {"r²SCAN": 2.96, "PBEsol": 3.37, "RPBE": 2.88}}, "lowest_route_along_the_normal_to_[1-10]": {"hops_in_a_repeat": 20, "repeat_A": {"[1-10]": 1.16, "normal to [1-10]": 7.52}, "highest_hop": 5, "migration_barrier_eV": {"r²SCAN": 4.15, "PBEsol": 4.36, "RPBE": 3.91}}}], "result": {"in the perfect crystal": {"migration_barrier_eV": {"r²SCAN": 3.52, "PBEsol": 4.01, "RPBE": 3.5}}, "along [1-10]": {"migration_barrier_eV": {"r²SCAN": 2.96, "PBEsol": 3.37, "RPBE": 2.88}}, "along the normal to [1-10]": {"migration_barrier_eV": {"r²SCAN": 4.15, "PBEsol": 4.36, "RPBE": 3.91}}, "segregation_energy_eV_negative_if_bound": {"r²SCAN": -3.37, "PBEsol": -3.29, "RPBE": -2.99}, "easiest_top_over_the_lowest_state_in_the_perfect_crystal_eV": {"r²SCAN": -0.41, "PBEsol": 0.08, "RPBE": -0.1}, "easiest_direction_less_the_perfect_crystal_eV": {"r²SCAN": -0.56, "PBEsol": -0.65, "RPBE": -0.62}, "agreement": "The methods agree on the sign. In r²SCAN, PBEsol and RPBE the migration barrier is lower along the boundary. They span 0.09 eV, or 14% of the largest.", "with_the_segregation_energy_counted": {"about": "That difference plus the segregation energy is the change in the activation energy of the flux that this defect carries, while it's dilute and in equilibrium with the perfect crystal. A strongly bound one soon fills its sites, and then gains less. Another defect may carry more.", "easiest_direction_less_the_perfect_crystal_eV": {"r²SCAN": -3.93, "PBEsol": -3.93, "RPBE": -3.6}, "agreement": "The methods agree on the sign. In r²SCAN, PBEsol and RPBE that flux has a lower activation energy along the boundary. They span 0.33 eV, or 8% of the largest."}, "log10_rates": {"about": "The common logarithm of (kT/h) exp(−E/kT), per second, with that migration barrier as E. The prefactor is assumed, and entropies and correlation are left out, so it may be off by a few powers of ten. It's for a defect that is already there.", "at_100_C": {"easiest direction": {"r²SCAN": -27.1, "PBEsol": -32.6, "RPBE": -26.0, "spread": 6.6}, "perfect crystal": {"r²SCAN": -34.7, "PBEsol": -41.3, "RPBE": -34.4, "spread": 6.9}}, "at_400_C": {"easiest direction": {"r²SCAN": -9.0, "PBEsol": -12.1, "RPBE": -8.4, "spread": 3.7}, "perfect crystal": {"r²SCAN": -13.2, "PBEsol": -16.9, "RPBE": -13.1, "spread": 3.8}}}}, "structures": {"of": "Ni in place of Ti, with one Ti vacancy, at the boundary, relaxed in r²SCAN", "cell_A": [[9.5151, 0.0, 0.0], [3.6002, 7.5218, 0.0], [0.0, 0.0, 28.5201]], "boundary_at_z_A": 14.26, "symbols": "Si Si Si Si Si Si Si Si Si Si Si Si Ti Ti Ti Ti Ti Ti Ti Ti Si Si Si Si Si Si Si Si Si Si Si Si Si Si Si Si Si Si Si Si Si Si Si Si Si Si Si Si Si Si Si Si Si Si Si Si Si Si Si Si Si Si Si Si Si Si Si Si Si Si Si Si Si Si Si Si Si Si Si Si Si Si Si Si Si Si Si Si Si Si Si Si Si Si Si Si Si Si Si Si Si Si Si Si Ti Ti Ti Ti Ti Ti Ti Ti Ti Ti Ti Ti Ti Ti Ti Ti Ti Ti Ti Ti Ti Ti Ti Ti Ti Ti Ti Ti Ti Ti Ti Ti Ti Ti Ti Ti Ti Ti Ni", "lowest_form_A": [[0.09, 6.03, 0.62], [2.33, 2.71, 0.8], [2.41, 7.12, 0.99], [1.09, 3.11, 26.73], [-0.12, 5.99, 26.88], [1.19, 0.91, 28.02], [4.85, 6.03, 0.62], [7.09, 2.71, 0.8], [7.17, 7.12, 0.99], [5.85, 3.11, 26.73], [4.64, 5.99, 26.88], [5.94, 0.91, 28.02], [-0.02, 3.61, 1.32], [1.09, 0.76, 1.96], [3.6, 1.86, 27.32], [2.4, 4.92, 28.02], [4.74, 3.61, 1.32], [5.85, 0.76, 1.96], [8.36, 1.86, 27.32], [7.16, 4.92, 28.02], [2.35, 4.86, 2.14], [3.52, 1.88, 2.77], [0.05, 5.91, 3.02], [1.18, 3.06, 3.52], [1.14, 0.69, 4.51], [1.18, 5.29, 5.14], [3.6, 1.78, 5.29], [3.62, 6.39, 5.86], [3.56, 4.07, 6.87], [-0.03, 1.15, 7.45], [1.25, 5.17, 7.64], [2.43, 2.25, 8.22], [2.34, -0.06, 9.2], [2.4, 4.55, 9.84], [0.06, 1.0, 9.98], [0.12, 5.63, 10.47], [0.01, 3.34, 11.52], [1.2, 0.21, 12.22], [2.46, 4.42, 12.45], [3.85, 1.44, 12.63], [3.52, 6.24, 13.88], [3.43, 1.58, 14.86], [1.15, 5.13, 14.76], [1.17, 0.44, 15.24], [1.15, 2.82, 16.3], [0.03, 5.7, 16.92], [3.53, 1.67, 17.23], [2.35, 4.58, 17.68], [2.42, 6.89, 18.72], [2.37, 2.28, 19.33], [-0.03, 5.79, 19.47], [-0.04, 1.16, 20.07], [0.01, 3.47, 21.06], [3.62, 6.36, 21.65], [2.34, 2.37, 21.84], [1.17, 5.25, 22.41], [1.24, 7.55, 23.41], [1.22, 2.92, 24.04], [3.55, 6.47, 24.18], [3.53, 1.82, 24.77], [3.6, 4.07, 25.82], [2.39, 7.06, 26.36], [7.11, 4.86, 2.14], [8.28, 1.88, 2.77], [4.8, 5.91, 3.02], [5.93, 3.06, 3.52], [5.9, 0.69, 4.51], [5.94, 5.29, 5.14], [8.35, 1.78, 5.29], [8.37, 6.4, 5.86], [8.31, 4.08, 6.87], [4.72, 1.16, 7.45], [6.0, 5.18, 7.65], [7.19, 2.26, 8.2], [7.12, -0.06, 9.22], [7.14, 4.56, 9.84], [4.83, 1.03, 9.98], [4.84, 5.7, 10.62], [4.79, 3.39, 11.56], [6.03, 0.26, 12.28], [7.27, 4.41, 12.44], [8.55, 1.46, 12.64], [7.78, 6.53, 13.82], [8.28, 1.6, 14.87], [5.81, 5.08, 14.72], [5.99, 0.43, 15.29], [5.92, 2.79, 16.3], [4.79, 5.69, 16.94], [8.27, 1.68, 17.25], [7.12, 4.56, 17.67], [7.18, 6.88, 18.72], [7.12, 2.28, 19.34], [4.73, 5.79, 19.47], [4.71, 1.16, 20.07], [4.77, 3.47, 21.06], [8.37, 6.36, 21.65], [7.09, 2.37, 21.84], [5.93, 5.25, 22.41], [6.0, 7.56, 23.41], [5.98, 2.93, 24.04], [8.31, 6.47, 24.18], [8.29, 1.82, 24.77], [8.36, 4.07, 25.82], [7.15, 7.06, 26.36], [2.39, 7.03, 3.68], [3.54, 4.14, 4.32], [1.2, 2.92, 6.07], [2.37, 0.02, 6.65], [3.61, 6.31, 8.43], [0.03, 3.39, 9.0], [2.39, 2.18, 10.78], [2.44, 6.74, 11.39], [1.22, 2.64, 13.72], [3.52, 4.03, 15.46], [2.44, 6.87, 16.18], [1.15, 0.55, 17.89], [0.01, 3.45, 18.51], [2.37, 4.64, 20.25], [1.21, 7.53, 20.86], [-0.02, 1.2, 22.62], [3.57, 4.1, 23.24], [1.22, 5.28, 24.95], [1.18, 0.71, 25.58], [7.15, 7.03, 3.68], [8.3, 4.14, 4.32], [5.95, 2.92, 6.07], [7.13, 0.02, 6.65], [8.34, 6.32, 8.42], [4.78, 3.41, 9.02], [7.14, 2.18, 10.75], [7.22, 6.76, 11.33], [6.02, 2.57, 13.72], [8.29, 4.06, 15.43], [7.16, 6.85, 16.19], [5.92, 0.55, 17.91], [4.76, 3.44, 18.51], [7.13, 4.63, 20.25], [5.96, 7.53, 20.86], [4.74, 1.2, 22.62], [8.33, 4.1, 23.24], [5.98, 5.28, 24.95], [5.94, 0.71, 25.58], [-0.0, 5.39, 12.75]], "top_of_the_easiest_route_A": [[0.09, 6.03, 0.62], [2.33, 2.71, 0.8], [2.41, 7.12, 0.99], [1.09, 3.11, 26.73], [-0.12, 5.99, 26.88], [1.19, 0.91, 28.02], [4.85, 6.03, 0.62], [7.09, 2.71, 0.8], [7.17, 7.12, 0.99], [5.85, 3.11, 26.73], [4.64, 5.99, 26.88], [5.94, 0.91, 28.02], [-0.02, 3.61, 1.32], [1.09, 0.76, 1.96], [3.6, 1.86, 27.32], [2.4, 4.92, 28.02], [4.74, 3.61, 1.32], [5.85, 0.76, 1.96], [8.36, 1.86, 27.32], [7.16, 4.92, 28.02], [2.35, 4.87, 2.13], [3.52, 1.9, 2.76], [0.03, 5.93, 3.01], [1.17, 3.08, 3.51], [1.13, 0.72, 4.5], [1.18, 5.32, 5.1], [3.58, 1.81, 5.27], [3.6, 6.44, 5.84], [3.55, 4.12, 6.86], [-0.05, 1.23, 7.41], [1.19, 5.24, 7.57], [2.4, 2.31, 8.2], [2.35, 0.0, 9.21], [2.37, 4.6, 9.64], [0.08, 1.15, 9.91], [0.08, 5.7, 10.41], [0.08, 3.42, 11.54], [1.21, 0.43, 12.12], [2.32, 4.63, 12.0], [3.78, 1.33, 12.89], [2.24, 6.66, 13.69], [2.64, 1.21, 15.31], [0.96, 5.02, 14.84], [1.09, -0.54, 15.17], [1.2, 2.85, 16.26], [0.09, 5.57, 17.01], [3.67, 1.48, 17.42], [2.48, 4.44, 17.7], [2.46, 6.77, 18.75], [2.41, 2.19, 19.38], [0.02, 5.68, 19.54], [0.01, 1.06, 20.08], [0.07, 3.39, 21.1], [3.64, 6.31, 21.7], [2.38, 2.3, 21.89], [1.19, 5.2, 22.44], [1.27, 7.5, 23.44], [1.24, 2.89, 24.07], [3.58, 6.43, 24.21], [3.55, 1.8, 24.79], [3.62, 4.06, 25.84], [2.39, 7.06, 26.37], [7.1, 4.87, 2.13], [8.28, 1.9, 2.76], [4.79, 5.92, 3.02], [5.93, 3.08, 3.51], [5.88, 0.73, 4.49], [5.93, 5.33, 5.13], [8.34, 1.83, 5.26], [8.36, 6.44, 5.84], [8.28, 4.14, 6.84], [4.71, 1.22, 7.44], [5.98, 5.22, 7.62], [7.17, 2.34, 8.18], [7.07, 0.04, 9.15], [7.12, 4.63, 9.83], [4.79, 1.07, 9.99], [4.8, 5.72, 10.52], [4.65, 3.4, 11.65], [5.96, 0.44, 12.15], [7.22, 4.46, 12.45], [8.49, 1.58, 12.68], [7.85, 6.47, 13.9], [8.02, 1.41, 14.9], [5.96, 4.85, 14.99], [5.74, 0.54, 15.37], [5.96, 2.71, 16.43], [4.72, 5.48, 17.13], [8.34, 1.6, 17.24], [7.17, 4.43, 17.79], [7.22, 6.77, 18.82], [7.2, 2.18, 19.39], [4.78, 5.72, 19.57], [4.75, 1.08, 20.13], [4.82, 3.4, 21.14], [8.41, 6.3, 21.7], [7.13, 2.29, 21.89], [5.96, 5.2, 22.45], [6.03, 7.51, 23.46], [6.0, 2.9, 24.07], [8.33, 6.42, 24.21], [8.31, 1.79, 24.78], [8.38, 4.06, 25.83], [7.15, 7.06, 26.38], [2.38, 7.06, 3.67], [3.53, 4.16, 4.31], [1.19, 2.97, 6.05], [2.35, 0.06, 6.65], [3.59, 6.4, 8.38], [0.0, 3.49, 8.98], [2.42, 2.26, 10.76], [2.44, 6.94, 11.23], [2.57, 3.2, 13.9], [2.38, 6.75, 16.21], [1.21, 0.45, 17.86], [0.1, 3.33, 18.52], [2.42, 4.55, 20.3], [1.25, 7.46, 20.9], [0.02, 1.14, 22.64], [3.6, 4.06, 23.27], [1.24, 5.24, 24.98], [1.2, 0.7, 25.59], [7.14, 7.06, 3.66], [8.29, 4.17, 4.3], [5.94, 2.96, 6.05], [7.11, 0.08, 6.62], [8.32, 6.39, 8.38], [4.76, 3.46, 9.03], [7.14, 2.27, 10.74], [7.16, 6.82, 11.4], [4.58, 5.59, 13.03], [5.98, 2.66, 13.74], [8.29, 3.9, 15.56], [7.24, 6.67, 16.32], [5.98, 0.42, 17.97], [4.82, 3.34, 18.62], [7.17, 4.54, 20.32], [6.01, 7.46, 20.93], [4.78, 1.14, 22.66], [8.36, 4.05, 23.26], [6.0, 5.24, 24.98], [5.96, 0.69, 25.58], [0.08, 5.62, 12.67]]}, "notes_on_the_results": {"doubts": ["For Ni in place of Ti, with one Ti vacancy, at the boundary: its route along the normal to [1-10] passes a form with an atom on another element's site, and such routes weren't sought systematically.", "For Ni in place of Ti, with one Ti vacancy, at the boundary: its highest hop along the normal to [1-10] moves 7 atoms at once, by 10.3 Å in all, in a cell only 8.3 Å wide, so its barrier may depend on that width."]}, "run_times": ["search for forms and paths on the learned potential PET-MAD, 3 runs (95 to 143 atoms): 37 to 7,124 s each on 16 vCPUs (AMD EPYC, AMD EPYC 9755, Intel Xeon).", "force constants on the learned potential PET-MAD, from which DFT's optimiser starts, 31 runs (95 to 143 atoms): 36 to 306 s each on 8 vCPUs (AMD EPYC, AMD EPYC 9755, Intel Xeon).", "r²SCAN relaxations of forms, paths and saddles in the DFT code, 34 runs (95 to 143 atoms): 11 to 606 s each on one H100.", "search for forms and paths on the learned potential PET-MAD, 28 runs (95 to 143 atoms): 2 to 3,056 s each on 8 vCPUs (AMD EPYC, AMD EPYC 9755, Intel Xeon).", "r²SCAN single point, with a search for lower electronic states, in the DFT code, 25 runs (95 to 384 atoms): 20 to 73 s each on one H100.", "PBEsol stresses of the perfect crystal, for its lattice, in the DFT code (6 atoms): 76 s on 16 vCPUs (AMD EPYC).", "PBEsol single point, with a search for lower electronic states, in the DFT code, 8 runs (95 to 144 atoms): 15 to 32 s each on one H100.", "RPBE stresses of the perfect crystal, for its lattice, in the DFT code (6 atoms): 59 s on 16 vCPUs (AMD EPYC).", "RPBE single point, with a search for lower electronic states, in the DFT code, 8 runs (95 to 144 atoms): 14 to 28 s each on one H100.", "r²SCAN relaxations of forms, paths and saddles in the DFT code, 10 runs (95 atoms): 270 to 3,400 s each on 8 vCPUs (AMD EPYC 9755).", "r²SCAN single point, with a search for lower electronic states, in the DFT code (96 atoms): 307 s on 8 vCPUs (AMD EPYC).", "PBEsol single point, with a search for lower electronic states, in the DFT code (96 atoms): 206 s on 8 vCPUs (AMD EPYC).", "RPBE single point, with a search for lower electronic states, in the DFT code (96 atoms): 165 s on 8 vCPUs (AMD EPYC).", "r²SCAN relaxation (95 atoms): 382 s on 8 vCPUs (AMD EPYC 9755).", "r²SCAN relaxation (383 atoms): 24 s on one H100."]}